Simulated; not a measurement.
{"formula": "Ti4GeSi7", "space_group": "I2_12_12_1", "property": "phonon spectrum", "method": {"name": "harmonic phonons by finite displacements in r²SCAN", "program": "The DFT code for the forces and phonopy 4.13 for the interpolation, with our own scripts for the force constants and sums", "known_error": "In our tests on crystals that r²SCAN makes metals without moments, the entropy at 298 K was typically 2% from the measured one and at worst 13% too low (13 crystals), the highest optical frequency at Γ, without any longitudinal shift, typically 4% and at worst 14% (14), and the zone's boundary wasn't tested."}, "notes": ["The force constants are from frozen waves at 5 distinct wavevectors, on a superlattice that is at least 15 Å across.", "The electrons are smeared by 0.15 eV, which weakens any anomaly that comes from the Fermi surface.", "The sums over the modes are given whether or not the crystal survives to each temperature, and leave out anharmonicity, thermal expansion and the electrons' part.", "The k-points can move a metal's low modes far: in our tests a denser mesh raised one by half in one metal, and made a large imaginary one real in another.", "An instability that the Fermi surface causes between the calculated wavevectors could be missed, as could a weak one to a uniform strain.", "The Debye temperature is that of a Debye spectrum with the same mean frequency, and can lie far from the usual one, which rests on the sound waves.", "The dispersion's lines are in the reciprocal axes of the conventional cell, and run from Γ up to the wave that doubles the primitive cell. A point with * is interpolated, which is least sure for the lowest branches, and can make a real mode imaginary.", "Wavevectors q are in the reciprocal axes of the conventional cell."], "structure": {"cell": {"a": 8.28, "b": 8.553, "c": 9.618}, "sites": [["Ti", "4a", 0.2494, 0, 0.25], ["Ti", "4b", 0.25, 0.5006, 0], ["Ti", "4c", 0, 0.25, 0.3747], ["Ti", "4c", 0, 0.25, 0.8766], ["Ge", "4a", 0.5862, 0, 0.25], ["Si", "4a", 0.9164, 0, 0.25], ["Si", "8d", 0.0894, 0.0015, 0.0031], ["Si", "8d", 0.1624, 0.2509, 0.1257], ["Si", "8d", 0.1633, 0.2461, 0.6218]], "relaxed_in": "r²SCAN", "starting_structure": "an ordered model of a disordered alloy, made by putting other elements into a structure from the Materials Project or the Crystallography Open Database and relaxing it with the learned potential PET-OMat"}, "values": {"has_imaginary_modes": false, "highest_frequency_cm-1": 428, "optical_frequencies_at_gamma_cm-1": [139, 142, 148, 151, 174, 184, 185, 187, 188, 189, 196, 203, 203, 205, 205, 205, 210, 216, 217, 221, 224, 230, 231, 241, 244, 245, 246, 252, 254, 254, 260, 260, 265, 268, 268, 270, 270, 278, 289, 293, 294, 295, 299, 300, 301, 301, 309, 317, 318, 319, 323, 325, 326, 329, 334, 350, 360, 360, 373, 375, 378, 379, 380, 386, 393, 394, 394, 403, 428], "frequencies_at_zone_boundary_cm-1": {"q = (0, 1/2, 1/2)": [108, 108, 117, 126, 141, 153, 155, 162, 168, 176, 178, 186, 194, 195, 201, 204, 205, 211, 215, 218, 219, 223, 223, 226, 232, 232, 233, 239, 242, 242, 249, 250, 255, 255, 258, 259, 267, 268, 276, 277, 279, 281, 283, 289, 290, 292, 296, 296, 297, 298, 304, 304, 310, 313, 324, 327, 333, 336, 356, 360, 369, 369, 376, 382, 385, 387, 393, 394, 396, 401, 411, 414], "q = (1/2, 0, 1/2)": [108, 119, 120, 134, 139, 150, 153, 163, 170, 181, 186, 190, 192, 194, 199, 201, 205, 205, 209, 213, 216, 217, 222, 224, 230, 233, 236, 237, 241, 244, 248, 249, 255, 257, 266, 267, 270, 271, 285, 285, 287, 293, 294, 295, 297, 297, 301, 302, 308, 311, 312, 317, 318, 318, 320, 329, 329, 340, 358, 360, 362, 367, 370, 372, 376, 382, 386, 388, 396, 403, 414, 421], "q = (0, 0, 1)": [111, 121, 124, 130, 132, 148, 153, 157, 158, 158, 175, 181, 185, 193, 202, 204, 207, 210, 217, 218, 222, 224, 226, 234, 238, 240, 241, 242, 246, 248, 250, 256, 258, 263, 266, 266, 269, 270, 276, 279, 279, 281, 283, 285, 289, 294, 302, 302, 309, 311, 311, 312, 313, 320, 322, 322, 331, 332, 351, 357, 362, 366, 370, 371, 378, 388, 388, 388, 402, 416, 416, 419], "q = (1/2, 1/2, 0)": [119, 129, 134, 139, 143, 155, 159, 169, 177, 180, 192, 194, 196, 199, 199, 203, 204, 205, 212, 214, 215, 217, 218, 220, 224, 227, 228, 229, 234, 239, 243, 252, 259, 261, 264, 265, 274, 275, 281, 282, 285, 288, 291, 293, 295, 297, 298, 300, 304, 306, 308, 311, 313, 315, 324, 328, 328, 331, 352, 355, 372, 376, 377, 381, 384, 386, 397, 398, 400, 404, 407, 413]}, "dispersion_cm-1": {"(ζ, 0, 0)": {"ζ = 0": [0, 0, 0, 139, 142, 148, 151, 174, 184, 185, 187, 188, 189, 196, 203, 203, 205, 205, 205, 210, 216, 217, 221, 224, 230, 231, 241, 244, 245, 246, 252, 254, 254, 260, 260, 265, 268, 268, 270, 270, 278, 289, 293, 294, 295, 299, 300, 301, 301, 309, 317, 318, 319, 323, 325, 326, 329, 334, 350, 359, 360, 373, 375, 378, 379, 380, 386, 393, 394, 394, 403, 428], "ζ = 1/2*": [80, 98, 137, 141, 141, 148, 159, 165, 173, 176, 177, 185, 187, 195, 199, 205, 207, 211, 215, 218, 219, 224, 228, 230, 231, 232, 235, 236, 240, 244, 245, 249, 252, 255, 264, 266, 266, 272, 281, 283, 288, 289, 294, 297, 298, 302, 303, 306, 307, 311, 315, 316, 319, 320, 325, 328, 334, 335, 352, 361, 363, 364, 370, 375, 377, 382, 388, 388, 398, 408, 409, 425], "ζ = 1": [111, 121, 124, 130, 132, 148, 153, 157, 158, 158, 175, 181, 185, 193, 202, 204, 207, 210, 217, 218, 222, 224, 226, 234, 238, 240, 241, 242, 246, 248, 250, 256, 258, 263, 266, 266, 269, 270, 276, 279, 279, 281, 283, 285, 289, 294, 302, 302, 309, 311, 311, 312, 313, 320, 322, 322, 331, 332, 351, 357, 362, 366, 370, 371, 378, 388, 388, 388, 402, 416, 416, 419]}, "(0, ζ, 0)": {"ζ = 0": [0, 0, 0, 139, 142, 148, 151, 174, 184, 185, 187, 188, 189, 196, 203, 203, 205, 205, 205, 210, 216, 217, 221, 224, 230, 231, 241, 244, 245, 246, 252, 254, 254, 260, 260, 265, 268, 268, 270, 270, 278, 289, 293, 294, 295, 299, 300, 301, 301, 309, 317, 318, 319, 323, 325, 326, 329, 334, 350, 359, 360, 373, 375, 378, 379, 380, 386, 393, 394, 394, 403, 428], "ζ = 1/2*": [77, 88, 135, 136, 142, 159, 162, 167, 174, 174, 178, 188, 189, 191, 202, 204, 207, 208, 211, 215, 216, 222, 222, 226, 227, 231, 234, 237, 237, 244, 247, 247, 256, 259, 260, 264, 268, 270, 275, 277, 282, 283, 287, 288, 292, 295, 298, 302, 303, 305, 306, 311, 312, 314, 315, 323, 326, 338, 352, 354, 367, 377, 379, 382, 385, 388, 392, 398, 399, 405, 406, 416], "ζ = 1": [111, 121, 124, 130, 132, 148, 153, 157, 158, 158, 175, 181, 185, 193, 202, 204, 207, 210, 217, 218, 222, 224, 226, 234, 238, 240, 241, 242, 246, 248, 250, 256, 258, 263, 266, 266, 269, 270, 276, 279, 279, 281, 283, 285, 289, 294, 302, 302, 309, 311, 311, 312, 313, 320, 322, 322, 331, 332, 351, 357, 362, 366, 370, 371, 378, 388, 388, 388, 402, 416, 416, 419]}, "(0, 0, ζ)": {"ζ = 0": [0, 0, 0, 139, 142, 148, 151, 174, 184, 185, 187, 188, 189, 196, 203, 203, 205, 205, 205, 210, 216, 217, 221, 224, 230, 231, 241, 244, 245, 246, 252, 254, 254, 260, 260, 265, 268, 268, 270, 270, 278, 289, 293, 294, 295, 299, 300, 301, 301, 309, 317, 318, 319, 323, 325, 326, 329, 334, 350, 359, 360, 373, 375, 378, 379, 380, 386, 393, 394, 394, 403, 428], "ζ = 1/2*": [83, 86, 124, 128, 138, 144, 147, 160, 160, 171, 177, 182, 184, 191, 200, 200, 201, 207, 211, 215, 215, 218, 220, 230, 236, 239, 239, 245, 247, 247, 252, 256, 256, 260, 264, 266, 272, 273, 276, 281, 284, 284, 289, 292, 295, 298, 299, 300, 304, 305, 307, 309, 313, 316, 321, 322, 328, 341, 352, 361, 365, 367, 372, 372, 379, 383, 385, 386, 396, 407, 407, 424], "ζ = 1": [111, 121, 124, 130, 132, 148, 153, 157, 158, 158, 175, 181, 185, 193, 202, 204, 207, 210, 217, 218, 222, 224, 226, 234, 238, 240, 241, 242, 246, 248, 250, 256, 258, 263, 266, 266, 269, 270, 276, 279, 279, 281, 283, 285, 289, 294, 302, 302, 309, 311, 311, 312, 313, 320, 322, 322, 331, 332, 351, 357, 362, 366, 370, 371, 378, 388, 388, 388, 402, 416, 416, 419]}}, "density_of_states": {"bin_width_cm-1": 25, "percent_of_modes": [0, 0, 0, 1, 2, 5, 5, 8, 12, 11, 10, 13, 11, 4, 6, 9, 4, 0]}, "mean_frequency_cm-1": 267, "mean_frequency_by_element_cm-1": {"Ti": 275, "Ge": 176, "Si": 276}, "debye_temperature_of_the_mean_frequency_K": 513, "widest_gap_cm-1": 7, "branch_groups": [{"branches": 58, "range_cm-1": [0, 341], "kinetic_energy_percent": {"Si": 56, "Ti": 34, "Ge": 10}}, {"branches": 14, "range_cm-1": [348, 428], "kinetic_energy_percent": {"Si": 70, "Ti": 30}}], "zero_point_energy_meV_per_atom": 49.7, "vibrational_free_energy_meV_per_atom": {"50 K": 50, "100 K": 49, "200 K": 40, "298 K": 21, "600 K": -74, "1000 K": -258}, "vibrational_entropy_J_per_K_mol_atoms": {"50 K": 0.5, "100 K": 3.9, "200 K": 13.6, "298 K": 21.6, "600 K": 37.8, "1000 K": 50.2}, "isochoric_heat_capacity_J_per_K_mol_atoms": {"50 K": 1.8, "100 K": 9.1, "200 K": 18.3, "298 K": 21.6, "600 K": 24.0, "1000 K": 24.6}, "isochoric_specific_heat_at_298_K_J_per_g_K": 0.562, "mean_on_site_force_constant_N_per_m": {"Ti": 229, "Ge": 148, "Si": 136}, "rms_displacement_along_one_axis_at_298_K_Å": {"Ti": 0.056, "Ge": 0.068, "Si": 0.072}, "rms_displacement_along_one_axis_at_0_K_Å": {"Ti": 0.038, "Ge": 0.038, "Si": 0.049}, "rms_displacement_by_axis_at_298_K_Å": {"Ti": {"a": 0.06, "b": 0.054, "c": 0.054}, "Ge": {"a": 0.072, "b": 0.063, "c": 0.067}, "Si": {"a": 0.078, "b": 0.065, "c": 0.071}}}, "ground_state": {"method": "r²SCAN", "program": "dft", "energy_above_hull_meV_per_atom": 45, "magnetic_order": "none"}, "notes_on_the_results": {"notes": ["The zone's boundary is listed only where a wave doubles the cell. The softest mode there has 37% of its kinetic energy on Si, 34% on Ge and 29% on Ti, and moves the atoms mostly along a. Ge moves furthest."]}, "run_times": {"this_property": ["r²SCAN single point, 170 runs: from 55 s (24 atoms, 360 k-points) to 9.1 min (48 atoms, 180 k-points) on 16 vCPUs, summing to 8.2 h.", "phonopy, phonon spectrum and thermal properties from given force constants (24 atoms): 2 s on 4 vCPUs (AMD EPYC).", "phonopy, phonon density of states from given force constants (24 atoms): 2 s on 4 vCPUs (AMD EPYC).", "phonopy, phonon dispersion from given force constants (24 atoms): 1 s on 4 vCPUs (AMD EPYC).", "Together these used 132 vCPU-hours."]}}